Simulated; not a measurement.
{"formula": "Ce(IO3)4", "space_group": "P4_2/n", "property": "orbital make-up of the electronic states", "method": {"name": "r²SCAN+rVV10, with Löwdin's projections of the states", "program": "our DFT code", "known_error": "In our tests on 61 crystals, our DFT code and VASP agreed within 0.05 eV on a centre and 1 point on a share nine times in ten, but another choice of orbitals often changes a share by 10 to 60% of itself, and typically moves a centre by 0.1 eV, or by 0.3 for an early metal's d and 0.7 for a metal's p."}, "notes": ["Our DFT code projects the states on free atoms' orbitals, made orthogonal by Löwdin's method, and our own script averages over energy, so counts and shares are approximate.", "A shell's centre is the mean energy of the middle 80% of its filled states, over all its element's atoms, and its marks are the means around their 10% and 90% points. Its count includes its share of the bonds, so a formally empty shell has one too.", "What a shell has below the lowest energy that is counted, as in the 2s bands of N, O and F, is left out, so its count can be short.", "Energies are from the valence-band top, and states are counted down to −12 eV. A shell may have gaps between its marks, so its centre is a mean and needn't be a level. Weight in a distant band can pull a mark far out, and the centre too.", "The shares of the highest filled and the lowest empty state are means over any states that are degenerate with them. Those within 0.3 eV can differ, since a flatter band nearby can outweigh that state.", "The rest of the states lies in shells that aren't named, such as most elements' outer s, or in no orbital, as between the atoms. Most metals' empty p shells aren't projected on, so their neighbours' counts and shares take in part of that weight.", "The d shell of Ce is wide enough to take in part of the neighbours' states, so its weight in the filled states can be too high.", "These states are calculated without spin–orbit coupling, which would split Ce 4f and I 5p.", "The remaining notes are on the crystal's structure and ground state.", "The gap in r²SCAN+rVV10 is typically 20 to 30% too narrow, by our tests.", "With spin–orbit coupling a gap in r²SCAN+rVV10 is usually too narrow, so it needn't be nearer the real one than the gap without."], "caution": "The crystal's structure or ground state is in some doubt; see the notes after the results.", "structure": {"origin_choice": 2, "cell": {"a": 9.792, "c": 5.312}, "sites": [["Ce", "2a", 0.25, 0.25, 0.25], ["I", "8g", 0.0287, 0.7483, 0.2159], ["O", "8g", 0.055, 0.3357, 0.0486], ["O", "8g", 0.0926, 0.3255, 0.557], ["O", "8g", 0.1262, 0.8357, 0.7529]], "relaxed_in": "r²SCAN+rVV10", "starting_structure": "a measured one from the Crystallography Open Database"}, "values": {"filled_shells": {"Ce 5d": {"electrons_per_atom": 1.3, "centre_eV": -3.55, "lower_mark_eV": -6.8, "upper_mark_eV": -1.1}, "Ce 4f": {"electrons_per_atom": 0.8, "centre_eV": -1.3, "lower_mark_eV": -4.0, "upper_mark_eV": -0.3}, "I 5p": {"electrons_per_atom": 2.2, "centre_eV": -4.8, "lower_mark_eV": -7.0, "upper_mark_eV": -2.1}, "O 2p": {"electrons_per_atom": 4.8, "centre_eV": -2.04, "lower_mark_eV": -5.3, "upper_mark_eV": -0.4}}, "shares_within_0.3_eV_of_the_valence_band_top_percent": {"O 2p": 90, "I 5p": 3, "Ce 4f": 2, "the rest": 5}, "shares_within_0.3_eV_of_the_conduction_band_bottom_percent": {"Ce 4f": 94, "O 2p": 4, "I 5p": 1, "the rest": 1}, "shares_of_the_highest_filled_state_percent": {"O 2p": 89, "I 5p": 3, "Ce 4f": 2, "the rest": 5}, "shares_of_the_lowest_empty_state_percent": {"Ce 4f": 96, "I 5p": 3, "the rest": 1}}, "ground_state": {"method": "r²SCAN+rVV10", "program": "our DFT code", "energy_above_hull_meV_per_atom": 0, "magnetic_order": "none"}, "notes_on_the_results": {"notes": ["The remaining notes are on the crystal's structure and ground state.", "The ground state's band edges weren't searched for again with spin–orbit coupling, so its gap with that may be too wide."]}, "run_times": {"this_property": ["Our DFT code, r²SCAN+rVV10 single point with density of states (34 atoms, 45 k-points, 396-point k-mesh for the density of states): 61 s on 16 vCPUs (AMD EPYC)."]}}